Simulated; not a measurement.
{"formula": "Sr2PN3", "space_group": "Cmce", "property": "Seebeck coefficient against doping and temperature", "of": {"carriers": "electrons"}, "method": {"name": "Boltzmann equation at a constant relaxation time, on HSE06's bands with spin–orbit coupling, as our own script fitted them to its levels and r²SCAN's", "program": "The DFT code and BoltzTraP2 26.3.1", "known_error": "In our only tests with gaps over 1 eV in r²SCAN, on three oxides and TiCoSb, whose gaps reach 2.2 eV, it fell short of all 14 measured coefficients, typically by a third. Our checks add no k-points between the lines that a note describes, so a value can occasionally be off by several times what they show, above all where many bands cross near an edge, as in a supercell."}, "notes": ["Each mass is that of one parabolic band with as many electrons and the same conductivity or Seebeck coefficient.", "The values without an axis are for grains of all orientations side by side.", "While one sign of carrier conducts, the coefficient depends on how the relaxation time changes with energy, and not on its length. The second set of values has scattering in proportion to the density of states, which in doped crystals missed measurements by more, nearly always falling short, and sometimes had the wrong sign.", "Doping only moves the Fermi level in the static crystal's bands, which is crude at 10²¹ per cm³. Phonon drag and polarons are left out, and whether the crystal can be so doped or so heated isn't calculated.", "The remaining notes are on the crystal's structure and ground state.", "The gap in r²SCAN is typically 20 to 30% too narrow, by our tests."], "values": {"net_doping_per_cm3": [1e+18, 1e+19, 1e+20, 1e+21], "seebeck_coefficient_microvolt_per_K": {"300 K": [-434, -245, -114, -38], "600 K": [-566, -372, -199, -72], "900 K": [-641, -444, -257, -103]}, "seebeck_coefficient_with_scattering_by_density_of_states_microvolt_per_K": {"300 K": [-370, -181, -33, -19], "600 K": [-467, -271, -101, -35], "900 K": [-536, -339, -158, -52]}, "seebeck_coefficient_by_axis_microvolt_per_K": {"a": {"300 K": [-435, -247, -125, -46], "600 K": [-585, -391, -220, -88], "900 K": [-667, -470, -282, -123]}, "b": {"300 K": [-434, -245, -104, -21], "600 K": [-549, -353, -175, -49], "900 K": [-613, -416, -227, -81]}, "c": {"300 K": [null, null, -120, -43], "600 K": [-576, -381, -211, -76], "900 K": [-652, -455, -267, -102]}}, "conductivity_over_relaxation_time_1e18_per_ohm_m_s": {"300 K": [0.051, 0.51, 5.0, 37], "600 K": [0.048, 0.48, 4.6, 36], "900 K": [0.044, 0.44, 4.2, 34]}, "conductivity_over_relaxation_time_by_axis_1e18_per_ohm_m_s": {"a": {"300 K": [0.032, 0.32, 3.2, 33], "600 K": [0.032, 0.32, 3.3, 33], "900 K": [0.033, 0.33, 3.3, 32]}, "b": {"300 K": [0.069, 0.69, 6.7, 31], "600 K": [0.061, 0.6, 5.6, 30], "900 K": [0.049, 0.49, 4.5, 28]}, "c": {"300 K": [null, null, 5.2, 48], "600 K": [0.052, 0.52, 5.1, 46], "900 K": [0.049, 0.49, 4.8, 43]}}, "fermi_level_above_the_conduction_band_bottom_eV": {"300 K": [-0.06, 0.01, 0.11, 0.33], "600 K": [-0.19, -0.07, 0.08, 0.32], "900 K": [-0.35, -0.17, 0.02, 0.3]}, "conductivity_mass_in_electron_masses": {"300 K": [0.55, 0.55, 0.56, 0.75], "600 K": [0.58, 0.59, 0.61, 0.78], "900 K": [0.65, 0.65, 0.67, 0.82]}, "seebeck_mass_in_electron_masses": {"300 K": [0.63, 0.65, 0.91, 1.3], "600 K": [0.88, 0.9, 1.0, 1.2], "900 K": [1.0, 1.1, 1.1, 1.2]}, "highest_power_factor_over_relaxation_time_1e10_W_per_m_K2_s": {"300 K": 7.8, "600 K": 23, "900 K": 39}, "doping_at_that_power_factor_per_cm3": {"300 K": 3e+20, "600 K": 4e+20, "900 K": 5e+20}, "seebeck_coefficient_at_that_power_factor_microvolt_per_K": {"300 K": -79, "600 K": -122, "900 K": -142}, "with_a_coefficient_of_at_least_100_microvolt_per_K": {"highest_power_factor_over_relaxation_time_1e10_W_per_m_K2_s": {"300 K": 7.3}, "doping_at_that_power_factor_per_cm3": {"300 K": 1e+20}, "seebeck_coefficient_at_that_power_factor_microvolt_per_K": {"300 K": -100}}, "gap_of_these_bands_eV": 3.39}, "structure": {"cell": {"a": 5.357, "b": 10.848, "c": 11.929}, "sites": [["Sr", "8f", 0, 0.0568, 0.1425], ["Sr", "8f", 0, 0.1395, 0.5755], ["P", "8f", 0, 0.2424, 0.3317], ["N", "8e", 0.25, 0.2801, 0.25], ["N", "8f", 0, 0.0947, 0.3591], ["N", "8f", 0, 0.165, 0.9387]], "relaxed_in": "r²SCAN", "starting_structure": "a calculated one from the Alexandria database"}, "ground_state": {"method": "r²SCAN", "program": "dft", "energy_above_hull_meV_per_atom": 0, "magnetic_order": "none"}, "notes_on_the_results": {"notes": ["The bands are r²SCAN's, corrected by a fit to HSE06's own levels at 36 k-points. Near the edges the fit misses a point that is left out of it by about 2 meV, on average.", "The bands have a gap of 3.39 eV, against a gap of 2.65 eV in r²SCAN with spin–orbit coupling.", "Within 0.3 eV of their bottom, the conduction bands have minima at the zone-boundary point k = (0, 1, 0) (one valley) and at a point near k = (0, 0.5, 0) (2 valleys, 0.12 eV higher). Here k is in the reciprocal axes of the conventional cell. Valleys with a barrier of under 15 meV between them count as one. Where two bands cross, the interpolation can make the crossing look like a valley.", "The sums count the calculated bands' states within 1.2 eV of the band edges, with BoltzTraP2's limit on the Fermi function's argument (fd._FD_XMAX) set to 60. For the second set, our script finds the mean squared velocity at each energy in bins of 0.005 meV, on up to eight randomly shifted k-meshes.", "BoltzTraP2 interpolated the bands from 392 k-points that symmetry leaves distinct, and misses further points near the edges by about 1 meV. The crystal's lattice planes lie up to 11.9 Å apart, so each k-point near a band edge was put on a line of 12 across the zone, at right angles to those planes. As a check, the sums were repeated with lines of half as many, and with a Fourier series that is smoother from one line to the next, each time with other random shifts. That changes the given tables of Seebeck coefficients and conductivities by 4% or less, with a coefficient's size taken as at least 86 μV/K and at most 500. Any that it changes by over 5%, or doesn't give, is null, as is an axis's coefficient wherever its conductivity is. So is any mass or power factor that rests on one, or itself changes by over 10%, or whose best doping isn't settled.", "The highest power factor is sought among the dopings of 10¹⁷ to 10²¹ per cm³ that give the coefficient the carriers' own sign, and leave the Fermi level within 0.5 eV of the gap. At 300 K its coefficient is under 100 μV/K in size, so the carriers' own conduction of heat would leave a poor thermoelectric."]}, "run_times": {"this_property": ["r²SCAN+SOC single point with band energies, 6 runs (24 atoms, 30 k-points): from 13 s (bands at 6 k-points) to 46 s (bands at 49 k-points) on 16 vCPUs (AMD EPYC), summing to 3.1 min.", "Gaussian-process model of a hybrid's correction to the bands, 3 runs: 1 to 2 s each on 4 vCPUs (Intel Xeon), summing to 4 s.", "HSE06+SOC single point with band energies, 3 runs (24 atoms, 12 k-points, light settings): from 77 s (bands at 9 k-points) to 96 s (bands at 12 k-points) on 32 vCPUs (AMD EPYC), summing to 4.3 min.", "r²SCAN+SOC single point with band energies, 3 runs (24 atoms, 30 k-points, bands at 82 k-points): 96 s to 2.8 min each on 16 vCPUs (Intel Xeon), summing to 6.5 min.", "BoltzTraP2, band interpolation and Boltzmann transport, 3 runs (24 atoms, 15 bands): from 22 s to 29 s (both of those: 392 irreducible k-points) on 4 vCPUs (AMD EPYC), summing to 73 s.", "BoltzTraP2, band interpolation and search for valleys (24 atoms, 15 bands, 152 irreducible k-points): 3 s on 4 vCPUs (AMD EPYC).", "Together these used 4.9 vCPU-hours."]}}